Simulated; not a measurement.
{"formula": "Ta2RuPd6", "space_group": "C2/m", "property": "Bader charges", "method": {"name": "r²SCAN, with Bader's analysis of the density", "program": "our DFT code", "known_error": "In our tests on over 100 crystals, our DFT code's and VASP's mean charges of an element differed by 0.01 e in the median, and by about 0.3 e at most, in perchlorates, where our DFT code's match a calculation with all the electrons."}, "notes": ["Sites are numbered by element in the order of the structure's list, and are given only where an element's atoms differ by 0.05 e or more.", "A Bader charge is not an oxidation state: in a salt it's usually smaller, and in an alloy it also counts how the atoms share the space.", "Our own script averages the atoms' charges, and gives any maximum of the density on a bond between two like atoms of a non-metal or metalloid to those atoms.", "Electrons between the atoms, as in an electride, count as an atom's unless the density has a maximum there.", "The values leave out spin–orbit coupling."], "values": {"mean_charges_e": {"Ta": 1.52, "Ru": -0.43, "Pd": -0.44}, "charges_of_unlike_sites_e": {"Pd1": -0.53, "Pd2": -0.43, "Pd3": -0.35}, "mean_basin_volumes_Å3": {"Ta": 12.9, "Ru": 15.5, "Pd": 15.9}}, "structure": {"cell": {"a": 12.021, "b": 3.834, "c": 6.258, "beta": 108.66}, "sites": [["Ta", "4i", 0.4429, 0, 0.6916], ["Ru", "2a", 0, 0, 0], ["Pd", "4i", 0.1054, 0, 0.6614], ["Pd", "4i", 0.2198, 0, 0.3352], ["Pd", "4i", 0.3343, 0, 0.0003]], "relaxed_in": "r²SCAN", "starting_structure": "a calculated one from the Alexandria database"}, "ground_state": {"method": "r²SCAN", "program": "our DFT code", "energy_above_hull_meV_per_atom": 73, "magnetic_order": "none"}, "run_times": {"this_property": ["Our DFT code, r²SCAN single point with Bader charges (9 atoms, 800 k-points): 13 s on 16 vCPUs (AMD EPYC)."]}}